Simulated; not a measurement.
{"material": "Nb₃Au₂ on GaAs(110)", "family": "metallic compounds on III–V and II–VI semiconductors", "design": {"semiconductor": "GaAs", "face": "(110)", "contact": "Nb3Au2"}, "name": "Nb₃Au₂ on GaAs(110)", "semiconductor": "GaAs", "semiconductor_face": "(110)", "contact": "Nb3Au2", "contact_structure": "relaxed from COD 1510447", "contact_space_group": "I4/mmm", "spin": "none, so any magnetic order is left out", "terminating_element": null, "segregated_element": null, "method": "Periodic cells of alternating semiconductor and contact, each with two interfaces and its own orientation of the contact, which takes the strain. The learned potential PET-MAD chose each cell's endings and arrangement. Our DFT code then relaxed all but the semiconductor's middle in r²SCAN (PAW, 480 eV). A barrier joins r²SCAN's Fermi level to the bulk's HSE06 band edges through the electrostatic potential in that middle, with spin–orbit coupling in the valence edge. It and the interface energy are means of the cell's two interfaces. The interface energy is against the bulk semiconductor and the strained contact, whose strain energy is the learned potential's, at the chemical potentials given, which are in the middle of any range that is left free, and against the pure element for any added atoms. That with no reservoir has each cell at the potentials that favour it least, of those that the two crystals allow. A relaxation has settled once its forces are under 0.12 eV/Å and the next step promises under 0.03 eV, or once they are under 0.35 eV/Å and two steps have gained under 0.03 eV.", "check_against_measurements": {"summary": "This method failed its comparison with measurements on such contacts. Against 47 published barriers of cleanly laid contacts on III–V crystals, nearly all pure metals and two on an antimony-covered face, it was 0.30 eV off (root mean square), and 0.19 eV too low on average. The difference between two contacts on one crystal was 0.22 eV off, which is worse than the 0.17 eV of predicting none, though the difference between two semiconductors under one metal did beat that. These compounds, the ordered alloys and interface energies are unchecked. So these values are this method's, and aren't known to be a real contact's.", "properties": {}}, "notes": ["arsenic's chemical potential is against its layers as r²SCAN relaxed them, which lie much further apart than in grey arsenic", "every interface is clean and at 0 K; the search lets the outer 3 to 4 Å of each crystal mix, which for a reactive metal can take up most or all of the contact, as that may be only 11 Å thick", "the search is short and can miss the lowest arrangement, and the barriers have no image lowering or band bending", "the k-mesh is shifted to leave out the zone's centre, so states at a band's very edge aren't sampled; a negative barrier means that the Fermi level lies in the band, and its size is rough", "VASP supplied the band edges' small steps from the k-mesh to the true extrema, and the spin–orbit shift"], "caution": "Some of these results are doubtful; see the notes after them.", "electron_barrier_eV": 0.66, "hole_barrier_eV": 0.57, "hse06_band_gap_eV": 1.23, "interface_energy_J_per_m2": 0.57, "interface_energy_with_no_reservoir_J_per_m2": 0.99, "values_are": "means over the cells", "cells_without_a_result": 0, "barrier_standard_error_eV": 0.24, "barrier_standard_error_is": "from the difference between a cell's two interfaces", "chemical_potentials_against_the_elements_eV": {"Ga": -0.45, "As": -0.45, "Nb": -0.16, "Au": -0.24}, "cells": [{"contact_face": "(001)", "contact_strains_percent": [2.1, -3.8], "area_angstrom2": 68.2, "formula": "As45Au25Ga43Nb54", "electron_barrier_eV": 0.66, "hole_barrier_eV": 0.57, "interface_energy_J_per_m2": 0.57, "rough_electron_barriers_at_the_semiconductors_upper_and_lower_faces_from_the_field_in_its_middle_eV": [0.9, 0.42], "k_mesh": [4, 4, 1], "largest_force_eV_per_angstrom": 0.078, "relaxation_settled": true, "thickest_mixed_layer_angstrom": 2.3, "contact_atoms": 79, "contact_atoms_over_3.6_angstrom_from_the_semiconductors": 54, "structure_from_the_learned_potential": {"lattice_angstrom": [[4.01, 5.671, 0.0], [-8.019, 5.671, 0.0], [-1.503, 3.55, 49.648]], "species": ["Nb", "Nb", "Nb", "Nb", "Nb", "Nb", "Nb", "Nb", "Nb", "Nb", "Nb", "Nb", "Nb", "Nb", "Nb", "Nb", "Nb", "Nb", "As", "As", "As", "Ga", "Ga", "Ga", "Ga", "As", "As", "As", "Ga", "Ga", "As", "As", "As", "Ga", "Ga", "Ga", "Ga", "Ga", "Ga", "As", "As", "As", "Ga", "As", "Ga", "As", "Ga", "As", "Ga", "As", "Ga", "As", "Ga", "As", "Ga", "As", "Ga", "As", "Ga", "As", "Ga", "As", "Ga", "As", "Ga", "As", "Ga", "As", "Ga", "As", "Ga", "As", "Ga", "As", "Ga", "As", "Ga", "As", "Ga", "As", "Ga", "As", "Ga", "As", "As", "As", "As", "Ga", "Ga", "Ga", "Ga", "Ga", "Ga", "As", "As", "As", "Ga", "Ga", "Ga", "As", "Au", "Ga", "As", "As", "As", "As", "As", "Nb", "Nb", "Nb", "Nb", "Nb", "Nb", "Nb", "Nb", "Nb", "Nb", "Nb", "Nb", "Nb", "Nb", "Nb", "Nb", "Nb", "Nb", "Au", "Au", "Au", "Au", "Au", "Au", "Au", "Au", "Au", "Au", "Au", "Au", "Nb", "Nb", "Nb", "Nb", "Nb", "Nb", "Nb", "Nb", "Nb", "Nb", "Nb", "Nb", "Nb", "Nb", "Nb", "Nb", "Nb", "Nb", "Au", "Au", "Au", "Au", "Au", "Au", "Au", "Au", "Au", "Au", "Au", "Au"], "cartesian_positions_angstrom": [[-5.164, 6.25, -18.723], [-3.143, 9.105, -18.722], [2.18, 5.313, -18.713], [0.177, 2.486, -18.711], [-0.476, 7.207, -18.686], [-2.478, 4.373, -18.683], [-5.508, 8.621, -17.218], [-2.801, 6.752, -17.163], [-2.151, 2.023, -17.153], [-7.517, 5.782, -17.138], [-4.796, 3.904, -17.116], [-0.156, 4.852, -17.089], [-5.108, 6.362, -15.589], [-3.198, 9.01, -15.582], [2.235, 5.328, -15.567], [0.16, 2.406, -15.542], [-0.464, 7.275, -15.489], [-2.511, 4.374, -15.471], [-5.564, 8.627, -14.447], [-2.134, 1.946, -14.326], [-2.774, 6.73, -14.325], [-0.12, 4.873, -14.323], [-4.963, 4.098, -14.305], [-7.343, 5.659, -14.243], [-2.146, 8.368, -12.087], [-3.866, 10.158, -12.019], [-4.075, 4.047, -11.996], [-0.046, 4.261, -11.978], [-2.003, 2.781, -11.929], [-5.913, 8.798, -11.93], [-5.945, 7.173, -10.071], [-2.075, 7.006, -10.058], [2.025, 7.023, -9.982], [-4.068, 5.606, -10.06], [-0.024, 5.684, -9.985], [-3.91, 11.416, -9.95], [-2.019, 8.472, -8.034], [-2.012, 2.832, -8.011], [-5.984, 8.527, -8.01], [-4.033, 4.225, -8.034], [-0.001, 4.238, -8.016], [-3.976, 9.934, -8.01], [-4.01, 5.671, -6.015], [-2.005, 7.088, -6.015], [0.0, 0.0, -6.015], [-6.015, 7.088, -6.015], [0.0, 5.671, -6.015], [-2.005, 1.418, -6.015], [-2.005, 8.506, -4.01], [-4.01, 4.253, -4.01], [2.005, 2.835, -4.01], [-4.01, 9.924, -4.01], [-2.005, 2.835, -4.01], [0.0, 4.253, -4.01], [-4.01, 5.671, -2.005], [-2.005, 7.088, -2.005], [0.0, 0.0, -2.005], [-6.015, 7.088, -2.005], [0.0, 5.671, -2.005], [-2.005, 1.418, -2.005], [-2.005, 8.506, 0.0], [-4.01, 4.253, 0.0], [2.005, 2.835, 0.0], [-4.01, 9.924, 0.0], [-2.005, 2.835, 0.0], [0.0, 4.253, 0.0], [-4.01, 5.671, 2.005], [-2.005, 7.088, 2.005], [0.0, 0.0, 2.005], [-6.015, 7.088, 2.005], [0.0, 5.671, 2.005], [-2.005, 1.418, 2.005], [-2.005, 8.506, 4.01], [-4.01, 4.253, 4.01], [2.005, 2.835, 4.01], [-4.01, 9.924, 4.01], [-2.005, 2.835, 4.01], [0.0, 4.253, 4.01], [-4.01, 5.671, 6.015], [-2.005, 7.088, 6.015], [0.0, 0.0, 6.015], [-6.015, 7.088, 6.015], [0.0, 5.671, 6.015], [-2.005, 1.418, 6.015], [-3.99, 4.23, 7.989], [-4.04, 9.92, 8.019], [0.013, 4.277, 8.06], [-2.012, 8.52, 8.008], [-6.03, 8.489, 8.02], [-1.988, 2.796, 8.07], [-4.102, 11.412, 9.972], [-4.007, 5.64, 9.976], [0.002, 5.612, 10.174], [-6.036, 7.014, 10.002], [-1.991, 7.076, 10.008], [2.014, 7.237, 10.225], [-1.021, 3.662, 11.614], [-1.948, 8.811, 11.714], [1.598, 2.962, 11.811], [-4.195, 9.846, 11.878], [-3.672, 4.22, 11.972], [-4.331, 10.356, 14.212], [-0.995, 3.662, 14.221], [-3.629, 5.565, 14.252], [1.086, 6.464, 14.248], [-6.354, 7.45, 14.251], [-1.704, 8.407, 14.25], [-3.339, 3.17, 15.322], [-1.289, 6.044, 15.33], [-4.013, 7.879, 15.412], [-5.945, 5.129, 15.421], [1.305, 4.133, 15.43], [-0.651, 1.377, 15.444], [-4.321, 10.286, 17.01], [-3.658, 5.562, 17.042], [-0.988, 3.678, 17.042], [1.013, 6.514, 17.05], [-1.651, 8.397, 17.049], [-6.327, 7.462, 17.072], [-3.327, 3.198, 18.583], [-1.321, 6.034, 18.584], [-3.986, 7.931, 18.595], [-6.002, 5.081, 18.598], [1.358, 4.147, 18.601], [-0.654, 1.306, 18.604], [-1.645, 8.388, 20.131], [1.014, 6.507, 20.126], [-4.325, 10.284, 20.123], [-3.657, 5.559, 20.118], [-0.986, 3.67, 20.12], [-6.326, 7.446, 20.131], [-3.319, 3.198, 21.689], [-0.65, 1.305, 21.686], [-5.994, 5.082, 21.687], [-1.32, 6.026, 21.69], [1.354, 4.141, 21.686], [-3.988, 7.919, 21.688], [-1.65, 8.392, 23.217], [1.021, 6.504, 23.218], [-4.325, 10.284, 23.216], [-3.657, 5.558, 23.218], [-0.982, 3.667, 23.218], [-6.33, 7.448, 23.217], [-3.989, 7.924, 24.769], [-1.316, 6.032, 24.771], [1.356, 4.142, 24.77], [-5.995, 5.087, 24.769], [-3.321, 3.198, 24.771], [-0.648, 1.308, 24.77], [-1.652, 8.395, 26.323], [1.024, 6.503, 26.325], [-4.327, 10.286, 26.323], [-3.657, 5.56, 26.323], [-0.984, 3.67, 26.326], [-6.328, 7.448, 26.323], [-3.987, 7.923, 27.845], [-1.32, 6.035, 27.848], [1.358, 4.131, 27.852], [-5.996, 5.082, 27.846], [-3.327, 3.196, 27.848], [-0.64, 1.307, 27.852], [-1.657, 8.397, 29.425], [1.025, 6.499, 29.394], [-4.318, 10.279, 29.416], [-3.662, 5.562, 29.41], [-0.991, 3.673, 29.413], [-6.31, 7.437, 29.42]]}, "structure_relaxed_in_r2scan": {"lattice_angstrom": [[4.01, 5.671, 0.0], [-8.019, 5.671, 0.0], [-1.526, 3.541, 49.624]], "species": ["Nb", "Nb", "Nb", "Nb", "Nb", "Nb", "Nb", "Nb", "Nb", "Nb", "Nb", "Nb", "Nb", "Nb", "Nb", "Nb", "Nb", "Nb", "As", "As", "As", "Ga", "Ga", "Ga", "Ga", "As", "As", "As", "Ga", "Ga", "As", "As", "As", "Ga", "Ga", "Ga", "Ga", "Ga", "Ga", "As", "As", "As", "Ga", "As", "Ga", "As", "Ga", "As", "Ga", "As", "Ga", "As", "Ga", "As", "Ga", "As", "Ga", "As", "Ga", "As", "Ga", "As", "Ga", "As", "Ga", "As", "Ga", "As", "Ga", "As", "Ga", "As", "Ga", "As", "Ga", "As", "Ga", "As", "Ga", "As", "Ga", "As", "Ga", "As", "As", "As", "As", "Ga", "Ga", "Ga", "Ga", "Ga", "Ga", "As", "As", "As", "Ga", "Ga", "Ga", "As", "Au", "Ga", "As", "As", "As", "As", "As", "Nb", "Nb", "Nb", "Nb", "Nb", "Nb", "Nb", "Nb", "Nb", "Nb", "Nb", "Nb", "Nb", "Nb", "Nb", "Nb", "Nb", "Nb", "Au", "Au", "Au", "Au", "Au", "Au", "Au", "Au", "Au", "Au", "Au", "Au", "Nb", "Nb", "Nb", "Nb", "Nb", "Nb", "Nb", "Nb", "Nb", "Nb", "Nb", "Nb", "Nb", "Nb", "Nb", "Nb", "Nb", "Nb", "Au", "Au", "Au", "Au", "Au", "Au", "Au", "Au", "Au", "Au", "Au", "Au"], "cartesian_positions_angstrom": [[-5.125, 6.283, -18.718], [-3.128, 9.1, -18.722], [2.22, 5.343, -18.713], [0.194, 2.474, -18.71], [-0.44, 7.236, -18.67], [-2.469, 4.363, -18.654], [-5.493, 8.629, -17.251], [-2.771, 6.763, -17.181], [-2.132, 2.031, -17.198], [-7.482, 5.784, -17.175], [-4.787, 3.935, -17.137], [-0.133, 4.858, -17.133], [-5.08, 6.405, -15.645], [-3.194, 9.018, -15.661], [2.236, 5.346, -15.676], [0.173, 2.426, -15.652], [-0.432, 7.288, -15.562], [-2.476, 4.376, -15.564], [-5.597, 8.695, -14.44], [-2.101, 1.966, -14.345], [-2.703, 6.733, -14.294], [-0.092, 4.889, -14.303], [-4.957, 4.151, -14.308], [-7.314, 5.633, -14.22], [-2.167, 8.386, -11.993], [-3.878, 10.17, -11.982], [-4.103, 4.045, -12.008], [-0.069, 4.254, -11.961], [-2.025, 2.775, -11.959], [-5.922, 8.816, -11.941], [-5.967, 7.181, -10.071], [-2.096, 6.977, -10.011], [2.003, 7.035, -9.982], [-4.111, 5.59, -10.056], [-0.032, 5.674, -9.983], [-3.936, 11.416, -9.927], [-2.03, 8.471, -8.028], [-2.022, 2.834, -8.016], [-5.991, 8.527, -8.014], [-4.046, 4.225, -8.025], [-0.006, 4.241, -8.01], [-3.984, 9.94, -7.995], [-4.01, 5.671, -6.015], [-2.005, 7.088, -6.015], [0.0, 0.0, -6.015], [-6.015, 7.088, -6.015], [0.0, 5.671, -6.015], [-2.005, 1.418, -6.015], [-2.005, 8.506, -4.01], [-4.01, 4.253, -4.01], [2.005, 2.835, -4.01], [-4.01, 9.924, -4.01], [-2.005, 2.835, -4.01], [0.0, 4.253, -4.01], [-4.01, 5.671, -2.005], [-2.005, 7.088, -2.005], [0.0, 0.0, -2.005], [-6.015, 7.088, -2.005], [0.0, 5.671, -2.005], [-2.005, 1.418, -2.005], [-2.005, 8.506, 0.0], [-4.01, 4.253, 0.0], [2.005, 2.835, 0.0], [-4.01, 9.924, 0.0], [-2.005, 2.835, 0.0], [0.0, 4.253, 0.0], [-4.01, 5.671, 2.005], [-2.005, 7.088, 2.005], [0.0, 0.0, 2.005], [-6.015, 7.088, 2.005], [0.0, 5.671, 2.005], [-2.005, 1.418, 2.005], [-2.005, 8.506, 4.01], [-4.01, 4.253, 4.01], [2.005, 2.835, 4.01], [-4.01, 9.924, 4.01], [-2.005, 2.835, 4.01], [0.0, 4.253, 4.01], [-4.01, 5.671, 6.015], [-2.005, 7.088, 6.015], [0.0, 0.0, 6.015], [-6.015, 7.088, 6.015], [0.0, 5.671, 6.015], [-2.005, 1.418, 6.015], [-3.994, 4.21, 7.963], [-4.06, 9.926, 8.005], [0.012, 4.292, 8.049], [-2.034, 8.533, 8.002], [-6.042, 8.485, 8.02], [-1.98, 2.804, 8.078], [-4.145, 11.408, 9.965], [-4.012, 5.585, 9.974], [-0.052, 5.678, 10.171], [-6.032, 6.949, 9.956], [-2.042, 7.096, 10.003], [2.019, 7.298, 10.263], [-0.751, 3.67, 11.652], [-1.979, 8.807, 11.738], [1.662, 2.785, 11.848], [-4.235, 9.82, 11.841], [-3.68, 4.17, 11.972], [-4.304, 10.348, 14.184], [-0.99, 3.66, 14.203], [-3.624, 5.568, 14.256], [1.112, 6.458, 14.266], [-6.327, 7.462, 14.252], [-1.72, 8.45, 14.262], [-3.326, 3.176, 15.345], [-1.281, 6.052, 15.35], [-3.986, 7.892, 15.479], [-5.937, 5.135, 15.486], [1.322, 4.13, 15.482], [-0.625, 1.375, 15.493], [-4.31, 10.293, 17.024], [-3.636, 5.561, 17.055], [-0.982, 3.683, 17.045], [1.03, 6.506, 17.077], [-1.645, 8.404, 17.072], [-6.319, 7.464, 17.093], [-3.326, 3.191, 18.565], [-1.306, 6.044, 18.564], [-3.977, 7.935, 18.577], [-5.991, 5.085, 18.591], [1.364, 4.153, 18.584], [-0.65, 1.309, 18.59], [-1.643, 8.393, 20.102], [1.018, 6.515, 20.103], [-4.321, 10.289, 20.104], [-3.649, 5.568, 20.082], [-0.982, 3.676, 20.08], [-6.319, 7.456, 20.104], [-3.315, 3.207, 21.68], [-0.648, 1.315, 21.68], [-5.987, 5.09, 21.681], [-1.317, 6.03, 21.68], [1.353, 4.148, 21.682], [-3.983, 7.924, 21.684], [-1.645, 8.398, 23.215], [1.022, 6.51, 23.216], [-4.322, 10.288, 23.22], [-3.653, 5.562, 23.214], [-0.98, 3.672, 23.216], [-6.327, 7.456, 23.215], [-3.988, 7.923, 24.748], [-1.314, 6.034, 24.748], [1.358, 4.145, 24.748], [-5.993, 5.089, 24.747], [-3.319, 3.199, 24.748], [-0.648, 1.308, 24.747], [-1.65, 8.396, 26.278], [1.023, 6.506, 26.279], [-4.321, 10.284, 26.281], [-3.656, 5.563, 26.276], [-0.982, 3.67, 26.28], [-6.323, 7.449, 26.281], [-3.982, 7.928, 27.812], [-1.32, 6.04, 27.813], [1.366, 4.139, 27.812], [-5.995, 5.086, 27.813], [-3.33, 3.198, 27.811], [-0.639, 1.3, 27.813], [-1.658, 8.402, 29.432], [1.018, 6.508, 29.382], [-4.307, 10.273, 29.413], [-3.665, 5.568, 29.386], [-0.978, 3.666, 29.392], [-6.314, 7.453, 29.413]]}}], "notes_on_the_results": {"notes": ["in its cell the two crystals have mixed, so the interface isn't abrupt: the barrier there is that of the mixed layer found, and not of the contact's own crystal and face, and the interface energy includes the heat of that reaction, as far as this thin cell and short search let it go", "the search could add or remove atoms at the chemical potentials given, as if from a reservoir, and the interface energy includes what that gained; had the two crystals been their only source, with pure elements left over, the same cells would give 0.99 J/m², or less if those elements reacted in turn", "the calculated gap is 0.2 to 0.4 eV narrower than the measured one"]}, "run_times": ["structure search with the learned potential PET-MAD, 2 runs (167 to 206 atoms): 815 to 939 s each on 16 vCPUs (AMD EPYC).", "r²SCAN relaxation in our DFT code (167 atoms): 331 s on 16 vCPUs (AMD EPYC).", "r²SCAN single point in our DFT code (167 atoms): 1,192 s on 60 vCPUs (Intel Xeon)."]}